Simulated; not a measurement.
{"formula": "MnSb2N4H8S4", "space_group": "C2/c", "property": "effective masses", "method": {"name": "r²SCAN+rVV10 without spin–orbit coupling or phonons, as the bare bands' conductivity masses, averaged over each edge's carriers at 300 K", "program": "The DFT code and BoltzTraP2 26.3.1", "known_error": "We have no test on magnets or on bands as narrow as its holes', whose masses depend strongly on the functional, and whose real carriers often hop as small polarons."}, "notes": ["A carrier's mass is the harmonic mean over directions.", "The distance to the next band is the least at one k-point, among the states within 0.1 eV of the edge.", "Spin–orbit coupling on its heavy atoms can change the masses markedly.", "The moments are held in their order, which a real crystal may have lost at 300 K. Another order, even of nearly the same energy, can halve or double a heavy mass.", "Values are capped at 50 mₑ. A heavier mass is only rough, and the interpolation's noise can make it far too light.", "Coordinates of k are in the reciprocal axes of the conventional cell.", "The remaining notes are on the crystal's structure and ground state.", "Without a U, the gap in r²SCAN+rVV10 of a compound with moments on an open d shell can be several times too narrow.", "r²SCAN+rVV10 can choose the wrong magnetic order, or give one to a crystal that really has none."], "caution": "Some of these results are doubtful; see the notes after them.", "values": {"electron_mass_mₑ": 0.51, "electron_masses_by_direction_mₑ": {"along c": 0.2, "along b": 1.1, "normal to the bc plane": "over 50"}, "electron_mass_within_layers_mₑ": 0.97, "electron_density_of_states_mass_mₑ": 1.5, "effective_density_of_conduction_states_at_300_K_per_cm3": 4.8e+19, "conduction_bottom_at": "Γ", "distance_to_the_next_conduction_band_of_its_spin_eV": 0.95, "hole_mass_mₑ": 8.9, "hole_masses_by_direction_mₑ": {"along b": 4.6, "normal to the bc plane": 9.6, "along c": "over 50"}, "hole_mass_within_layers_mₑ": 6.6, "hole_density_of_states_mass_mₑ": 6.7, "effective_density_of_valence_states_at_300_K_per_cm3": 4.4e+20, "valence_top_at": "zone-boundary point k = (0.5, 0.5, 0)", "distance_to_the_next_valence_band_of_its_spin_eV": 0.02}, "structure": {"cell": {"a": 19.521, "b": 4.354, "c": 11.715, "beta": 92.6}, "sites": [["Mn", "4a", 0, 0, 0], ["Sb", "8f", 0.1973, 0.1344, 0.1397], ["N", "8f", 0.0352, 0.3629, 0.3789], ["N", "8f", 0.0682, 0.3669, 0.9269], ["H", "8f", -0.009, 0.4367, 0.3377], ["H", "8f", 0.0658, 0.2674, 0.3195], ["H", "8f", 0.0975, 0.2732, 0.8653], ["H", "8f", 0.1008, 0.4482, 0.9906], ["S", "8f", 0.0947, 0.1707, 0.6538], ["S", "8f", 0.2055, 0.2512, 0.3458]], "relaxed_in": "r²SCAN+rVV10", "starting_structure": "a measured one from the Crystallography Open Database"}, "ground_state": {"method": "r²SCAN+rVV10", "program": "dft", "energy_above_hull_meV_per_atom": 109, "magnetic_order": "antiferromagnetic"}, "notes_on_the_results": {"notes": ["Electrons, whose edge lies at Γ: 0.20 mₑ along c, 1.13 along b and 220 normal to the bc plane, with a harmonic mean of 0.51. Within the layers the mass runs from 0.85 mₑ along [101] to 1.13 along b, with a harmonic mean of 0.97. Their density-of-states mass, with all bands and valleys, is 1.55 mₑ. At the edge's own wavevector, the next band of its spin lies 1.06 eV higher. Among the states within 0.1 eV of the edge, that vertical distance falls to about 0.95 eV.", "Holes, whose edge lies at the zone-boundary point k = (0.5, 0.5, 0): 4.58 mₑ along b, 9.57 normal to the bc plane and 78 along c, with a harmonic mean of 8.94. Within the layers the mass runs from 4.58 mₑ along b to 11.8 along [101], with a harmonic mean of 6.60. Their density-of-states mass, with all bands and valleys, is 6.75 mₑ. At the edge's own wavevector, the next band of its spin lies 0.13 eV lower. Among the states within 0.1 eV of the edge, that vertical distance falls to about 0.02 eV.", "HSE06 puts the conduction bottom at zone-boundary point k = (1, 0, 0), so the electrons' masses may differ from these.", "HSE06 puts the valence top at zone-boundary point k = (1, 0, 0), so the holes' masses may differ from these.", "The gap of these bands, 1.03 eV, is well under HSE06's, 1.99, so a light band's mass is probably too light."]}, "run_times": {"this_property": ["r²SCAN+rVV10 single point with band energies, 5 runs (38 atoms, 80 k-points, spin-polarised): from 45 s (bands at 61 k-points) to 93 s (bands at 320 k-points) on 16 vCPUs (AMD EPYC), summing to 6.0 min.", "BoltzTraP2, band interpolation and Boltzmann transport (38 atoms, 6 bands, 590 irreducible k-points): 6 s on 4 vCPUs (AMD EPYC).", "Together these used 97 vCPU-minutes."]}}